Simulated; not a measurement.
{"property": "binding of a point defect to a dislocation", "host": "GaP", "host_structure": "zinc-blende", "dislocation": "perfect 60° dislocation", "burgers_vector": "1/2⟨110⟩, 3.86 Å long", "line": "⟨110⟩", "glide_plane": "{111}", "core": "P core", "form": "glide set, with a 5/7 ring and a single period (rings as seen along the line)", "defect": "Al in place of Ga", "series": ["Substitutes for Ga, and its vacancy, at the perfect 60° dislocation (P core) in GaP, by defect", "Al in place of Ga at the dislocations of GaP, by dislocation"], "definition": "The defect's energy in the perfect crystal less that at its best place found at the core, each over the same cell without it, so that a positive value means attraction. The defect is defined by the atoms added and removed, and may take any shape. The main value has the Fermi level at the middle of each method's own gap, and on each side the charge that HSE06 makes stable there, among those found. The cores' own bands keep their filling.", "cell": "A periodic cell of 576 atoms, 15.4 Å long along the line, has two straight dislocations of opposite sign. Each lies 19 Å from the nearest other, and the cell was strained to cancel its mean stress, except along the line. They were begun undissociated, and the cell is too small for widely split partials. The two cores are chemically unlike, and can carry opposite charges, which shifts each one's electrostatic potential. One dislocation takes the defect.", "method": "Plane-wave PAW DFT in our DFT code, at 0 K, with no vibrations or spin–orbit coupling. Every run has a cutoff of 330 eV (the middle of its fade, and below the program's default for many elements) and Gaussian smearing of 0.01 eV. r²SCAN relaxed the structures, at its own lattice. The values in HSE06 and a dielectric-dependent r²SCAN hybrid (10.7% exact exchange, which is 1/ε∞ in r²SCAN) are single points on those. Each supercell's energy follows our DFT code's search for lower electronic states, magnetic ones included. The reference is a perfect supercell of 576 atoms with the same length along the line. Forces are under 0.02 eV/Å, at the k-point (¼, ¼, ¼). Charged cells have Kumagai and Oba's correction, with r²SCAN's static permittivity (a mean of 11.4), and the two cells are aligned by the potential at the atoms farthest from the cores. A charge counts only where our own test finds its carriers bound to the defect, and not spread through the cell or along a core. A carrier that only a hybrid's own relaxation would trap is missed.", "search": "At the core the learned potential PET-MAD made 57 relaxations, from unlike sites and from random leaps. At each charge of the main search another learned potential relaxed 37 starts. DFT relaxed 22 structures: the lowest of those and some sites picked for their strain or bonding, and at other charges its own lowest and some with a bond opened. The perfect crystal was searched likewise, with 3 in DFT.", "known_errors": "This kind of calculation missed its small check against measurements. In Si, r²SCAN binds neutral O 44% and neutral B 90% more strongly than measured, and neutral Au 53% more weakly, though measurements average over sites. A weaker check of sites, mostly against images of nitride alloys, passed with 9 of 10: in eight cases in GaN, AlN and diamond (four from one experiment) r²SCAN puts the solute on the observed side of the core, as its size alone would, and in GaN it picks the dislocation that gathers more Al, but not the one that gathers more Mg. Binding energies in other hosts, and the charge levels, are unchecked. In 15 repeats, a cell with 1.8 times the atoms changed r²SCAN's binding by 0.025 eV (3%) on average, and by up to 0.08 eV (20%) for a charged dopant in GaAs. In 5, a longer line changed it by 0.016 eV (1%) on average. In 29 random cases, two searches from different seeds, one twice as wide and neither with exchanges of atoms, gave main values within 0.05 eV in 25. For a vacancy and an interstitial in SiC they differed by 0.6 and 0.7 eV (19 and 66%). In 6 cases the energy at some charge differed by over 0.1 eV, so the other charges and the levels are less sure. On 67 bindings in 14 semiconductors, r²SCAN in VASP differed by 0.024 eV (2%) on average, and at most by 0.18 eV (43%), for Cu in InP. That leaves out five in which VASP ended in another spin state, and those in which it gave no value. In 58 tests of r²SCAN, PBEsol and RPBE on small cells, these settings gave forces within 0.5% of those at 600 eV with the default cores.", "charge": {"at_the_core": 0, "in_the_perfect_crystal": 0}, "binding_energy_eV": {"r²SCAN": 0.06, "HSE06": 0.04, "dielectric-dependent r²SCAN hybrid": 0.06}, "agreement": "All find attraction. They span 0.02 eV, or 37% of their mean size.", "by_charge": {"+2": {"r²SCAN at the core": "5 P at 2.35–2.93 Å, 0.0 μB, but not stable while the clean core is neutral, so the core itself may hold these carriers", "r²SCAN in the perfect crystal": "leaves holes in a band"}, "+1": {"r²SCAN at the core": "4 P at 2.34–2.49 Å, 1.0 μB, but not stable while the clean core is neutral, so the core itself may hold these carriers", "r²SCAN in the perfect crystal": "not calculated"}, "0": {"r²SCAN at the core": "4 P at 2.38–2.51 Å, 0.0 μB", "r²SCAN in the perfect crystal": "4 P at 2.36 Å, 0.0 μB", "binding_eV": {"r²SCAN": 0.06, "HSE06": 0.04}}, "−2": {"r²SCAN at the core": "leaves electrons in a band", "r²SCAN in the perfect crystal": "leaves electrons in a band"}}, "charge_levels": {"about": "Transitions between the charges that count, in eV above the perfect crystal's valence edge, so with no shallow, hydrogen-like ones. HSE06 has only the charges that r²SCAN makes stable, or nearly so, in or near its gap, at the core or in the crystal. The core's are given only within the window in which the clean core stays neutral, as judged by the clean array's bands and by opening or forming a bond to trap two carriers, with like trials of one. Here it's narrowed by a deeper trap, which separate runs found by relaxing a guest's charged form without the guest.", "r²SCAN": {"crystal's_gap": 1.85, "in_the_perfect_crystal": "none found", "window": [0.46, 1.11], "at_the_core": "none found", "binding_eV_with_the_Fermi_level_at_the_window's_ends": [0.07, 0.06]}, "HSE06": {"crystal's_gap": 2.23, "in_the_perfect_crystal": "none found", "window": [0.76, 1.51], "at_the_core": "none found", "binding_eV_with_the_Fermi_level_at_the_window's_ends": [0.07, 0.04]}}, "by_place": {"about": "r²SCAN's binding at each unlike place that it relaxed, with the charge 0 there and in the perfect crystal.", "columns": ["x from the core's middle (Å)", "y", "the clean site's volume (% over the crystal's)", "nearest atoms", "binding (eV)"], "rows": [[1.0, 3.7, 10.9, "4 P at 2.38–2.51 Å", 0.06], [-1.9, 0.7, -1.5, "4 P at 2.32–2.49 Å", 0.05], [-2.5, 3.9, 5.0, "4 P at 2.38–2.46 Å", 0.03], [-8.0, 10.3, 0.2, "4 P at 2.36–2.37 Å", 0.0, "between the dislocations"], [1.3, -2.5, -6.5, "4 P at 2.31–2.36 Å", -0.03]]}, "structures_in_r²SCAN": {"about": "Of the main states. Atoms are given in Å from the guest, with z along the line, and at the core y normal to {111}. The crystal's nearest neighbours are 2.36 Å apart. A Löwdin charge depends on its basis, and suits only a comparison of the two places.", "clean_core": {"period_ang": 3.86, "in_7.71_ang_of_line": {"rings_of_3_4_5_or_7_atoms": {"5": 2, "7": 6}, "atoms_without_their_four_usual_neighbours": {"P bonded to 2 Ga and 1 P": 2, "P bonded to 3 Ga and 1 P": 2}}, "shortest_and_longest_bonds_ang": {"Ga–P": [2.29, 2.52], "P–P": [2.21, 2.21]}, "least_and_greatest_bond_angle_deg": [85, 137]}, "at_the_core": {"ang_from_the_core's_middle": 3.9, "side": "away from the extra half-plane (stretched)", "clean_site's_Voronoi_volume_percent_over_the_crystal's": 10.9, "clean_site's_neighbours": {"P": 4}, "electron's_potential_energy_at_the_clean_site_over_the_far_atoms'_eV": -0.19, "nearest_atoms": "4 P at 2.38–2.51 Å", "ang_off_its_site": 0.01, "host_atoms_that_moved_over_0.3_bonds": 0, "Lowdin_charge_e": 0.42, "moment_added_to_the_cell_muB": 0.0, "atoms": ["Al 0.00 0.00 0.00", "P 1.27 -0.70 -1.89", "P 1.28 -0.70 1.96", "P -0.02 2.45 -0.02", "P -2.41 -0.68 -0.13", "Ga 0.02 0.01 3.85", "Ga 0.02 0.01 -3.86", "Ga 1.72 -3.07 -1.78", "Ga 3.51 0.18 -1.79", "Ga -3.54 0.16 1.79", "Ga -1.15 3.32 1.88", "Ga 2.22 3.35 0.05", "Ga -1.15 3.31 -1.97", "Ga 3.51 0.18 2.06", "Ga 1.72 -3.07 2.08", "P -0.24 -3.97 -0.97", "Ga -3.54 0.16 -2.06"]}, "in_the_perfect_crystal": {"nearest_atoms": "4 P at 2.36 Å", "ang_off_its_site": 0.0, "host_atoms_that_moved_over_0.3_bonds": 0, "Lowdin_charge_e": 0.41, "moment_added_to_the_cell_muB": 0.0, "relaxation_volume_from_the_cell's_pressure_ang3": 0.7, "atoms": ["Al 0.00 0.00 0.00", "P 1.11 -0.79 -1.93", "P 0.00 2.36 0.00", "P -2.23 -0.79 0.00", "P 1.11 -0.79 1.93", "Ga 0.00 0.00 -3.86", "Ga 3.34 0.00 -1.93", "Ga 3.34 0.00 1.93", "Ga 0.00 0.00 3.86", "Ga 1.11 -3.15 -1.93", "Ga 1.11 -3.15 1.93", "Ga 2.23 3.15 0.00", "Ga -3.34 0.00 -1.93", "Ga -2.23 -3.15 0.00", "Ga -3.34 0.00 1.93", "Ga -1.11 3.15 -1.93", "Ga -1.11 3.15 1.93"]}}, "run_times": ["r²SCAN relaxation of the host alone in the dipole's cell, with a search for lower electronic states, in our DFT code (576 atoms): 45 s on one H100.", "a search of a defect's sites and shapes, with the learned potential PET-MAD, 2 runs (576 atoms): 191 to 316 s each on 16 vCPUs (AMD EPYC 9755, Intel Xeon).", "r²SCAN relaxation of the defect in the dipole's cell, with a search for lower electronic states, in our DFT code, 22 runs (576 atoms): 42 to 146 s each on one H100.", "relaxations with a learned potential, and not DFT, 7 runs (576 atoms): 4 to 12 s each on one shared H100.", "r²SCAN relaxation of the host after the guest has left, in the dipole's cell, with a search for lower electronic states, in our DFT code, 6 runs (576 atoms): 46 to 67 s each on one H100.", "HSE06 single point of the defect in the dipole's cell, with a search for lower electronic states, in our DFT code, 2 runs (576 atoms): 93 to 96 s each on one H100.", "HSE06 single point of the host alone in the dipole's cell, with a search for lower electronic states, in our DFT code (576 atoms): 85 s on one H100.", "r²SCAN relaxation of carriers that the clean core traps, in the dipole's cell, with a search for lower electronic states, in our DFT code, 8 runs (576 atoms): 46 to 149 s each on one H100.", "HSE06 single point of carriers that the clean core traps, in the dipole's cell, with a search for lower electronic states, in our DFT code, 2 runs (576 atoms): 87 to 97 s each on one H100.", "dielectric-dependent r²SCAN hybrid single point of the defect in the dipole's cell, with a search for lower electronic states, in our DFT code (576 atoms): 116 s on one H100.", "dielectric-dependent r²SCAN hybrid single point of the host alone in the dipole's cell, with a search for lower electronic states, in our DFT code (576 atoms): 116 s on one H100.", "r²SCAN relaxation of the host alone in the perfect supercell, with a search for lower electronic states, in our DFT code (576 atoms): 35 s on one H200.", "r²SCAN relaxation of the defect in the perfect supercell, with a search for lower electronic states, in our DFT code, 3 runs (576 atoms): 40 to 53 s each on one H100.", "HSE06 single point of the defect in the perfect supercell, with a search for lower electronic states, in our DFT code (576 atoms): 91 s on one H100.", "HSE06 single point of the host alone in the perfect supercell, with a search for lower electronic states, in our DFT code (576 atoms): 79 s on one H200.", "dielectric-dependent r²SCAN hybrid single point of the defect in the perfect supercell, with a search for lower electronic states, in our DFT code (576 atoms): 123 s on one H100.", "dielectric-dependent r²SCAN hybrid single point of the host alone in the perfect supercell, with a search for lower electronic states, in our DFT code (576 atoms): 112 s on one H200."]}